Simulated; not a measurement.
{"formula": "Rh2TiAl", "space_group": "Fm-3m", "property": "orbital make-up of the electronic states", "method": {"name": "r²SCAN, with Löwdin's projections of the states", "program": "our DFT code", "known_error": "In our tests on 61 crystals, our DFT code and VASP agreed within 0.05 eV on a centre and 1 point on a share nine times in ten, but another choice of orbitals often changes a share by 10 to 60% of itself, and typically moves a centre by 0.1 eV, or by 0.3 for an early metal's d and 0.7 for a metal's p."}, "notes": ["Our DFT code projects the states on free atoms' orbitals, made orthogonal by Löwdin's method, and our own script averages over energy, so counts and shares are approximate.", "A shell's centre is the mean energy of the middle 80% of its filled states, over all its element's atoms, and its marks are the means around their 10% and 90% points. Its count includes its share of the bonds, so a formally empty shell has one too.", "Energies are from the Fermi level, and states are counted down to −12 eV, or −17 for Ti 3d and Al 3p. A shell may have gaps between its marks, so its centre is a mean and needn't be a level. Weight in a distant band can pull a mark far out, and the centre too.", "Densities of states are of both spins, and are converged to about 5%, except beside narrow peaks and in dips. Those at the Fermi level are averaged over about 0.1 eV, so beside a steep edge they take in its tail.", "The rest of the states lies in shells that aren't named, such as most elements' outer s, or in no orbital, as between the atoms. Most metals' empty p shells aren't projected on, so their neighbours' counts and shares take in part of that weight."], "caution": "The crystal's structure or ground state is in some doubt; see the notes after the results.", "values": {"filled_shells": {"Rh 4d": {"electrons_per_atom": 8.4, "centre_eV": -3.69, "lower_mark_eV": -5.5, "upper_mark_eV": -2.0}, "Ti 3d": {"electrons_per_atom": 2.7, "centre_eV": -3.31, "lower_mark_eV": -5.7, "upper_mark_eV": -0.8}, "Al 3p": {"electrons_per_atom": 2.3, "centre_eV": -4.2, "lower_mark_eV": -6.2, "upper_mark_eV": -1.4}}, "states_at_the_fermi_level_per_eV_per_atom": 0.72, "mean_states_per_eV_per_atom_in_ranges_from_the_fermi_level": {"−1.5 to 0 eV": 0.24, "−0.3 to 0 eV": 0.54, "0 to 0.3 eV": 1.02, "0 to 1.5 eV": 1.21}, "shares_at_the_fermi_level_percent": {"Rh 4d": 53, "Ti 3d": 29, "Al 3p": 11, "the rest": 6}, "states_at_the_fermi_level_per_eV_per_atom_of_its_element": {"Rh 4d": 0.77, "Ti 3d": 0.85, "Al 3p": 0.32}}, "structure": {"cell": {"a": 6.077}, "sites": [["Rh", "8c", 0.25, 0.25, 0.25], ["Ti", "4a", 0, 0, 0], ["Al", "4b", 0.5, 0.5, 0.5]], "relaxed_in": "r²SCAN", "starting_structure": "a calculated one from the Open Quantum Materials Database"}, "ground_state": {"method": "r²SCAN", "program": "our DFT code", "energy_above_hull_meV_per_atom": 18, "magnetic_order": "none"}, "notes_on_the_results": {"notes": ["Within 1.5 eV of the Fermi level the density of states, per eV and atom and averaged over about 0.1 eV, is highest (1.77) at +1.25 eV. Within 1.5 eV of the Fermi level it is lowest (0.039) at −0.85 eV.", "The remaining notes are on the crystal's structure and ground state.", "The crystal lies 18 meV per atom above another structure of this formula, one from OQMD in space group I4/mmm."]}, "run_times": {"this_property": ["Our DFT code, r²SCAN single point with density of states (4 atoms, 10×10×10 k-mesh, 19×19×19 k-mesh for the density of states): 10 s on 4 vCPUs (AMD EPYC)."]}}